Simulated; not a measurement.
{"formula": "Zr2Ta3Ir", "space_group": "P6_3/mmc", "property": "optical response and colour of a metal", "method": {"name": "r²SCAN", "program": "dft", "known_error": "In our tests on 21 metals, its reflectance near 633 nm missed the measured one by 4 percentage points in the median, but by 19 to 28 in copper, TiN and AuAl₂, and in an earlier test by 38 in VN."}, "notes": ["The spectrum is that of independent particles, without local fields or spin–orbit coupling. The free electrons' damping isn't calculated, but taken as 0.1 eV. The transitions between bands are smeared by 0.1 eV, and their lifetimes, which would smooth peaks and dips, are left out.", "A reflectance is a flat surface's at normal incidence, and the colour is that of its mirror reflection in daylight. They and ε are means over polarisations. The film is free-standing and has that mean ε, and the sunlight is AM1.5G. The sphere is far smaller than the wavelength, and a value for a range is a mean over photon energy. The dip is the lowest clear local minimum from 390 to 750 nm, and its place is only rough.", "The lowest plasmon is taken as the first energy at which ε₁ rises through zero with an ε₂ under 2, or under 5 if that zero is sharp. The strongest peak of energy loss can lie far higher. Over 8 eV ε₁ often grazes zero, so the plasmon can be many eV wide, and another zero could have counted. Its energy hasn't been tested against measurement."], "structure": {"cell": {"a": 5.564, "c": 8.651}, "sites": [["Zr", "4f", "1/3", "2/3", 0.0587], ["Ta", "6h", 0.8315, 0.663, 0.25], ["Ir", "2a", 0, 0, 0]], "relaxed_in": "r²SCAN", "starting_structure": "a guess, made by putting other elements into another crystal's structure, and relaxing or resizing it with learned potentials"}, "values": {"unscreened_plasma_energy_of_free_electrons_eV": 3.3, "least_unscreened_plasma_energy_over_polarisations_eV": 3.18, "polarisation_of_plasmon_and_onset": "none, as they are those of the mean ε", "lowest_plasmon_eV": 19.4, "interband_onset_eV": null, "reflectance_percent": {"450 nm": 52, "550 nm": 60, "633 nm": 62, "650 nm": 63}, "permittivity_at_633_nm": {"ε1": -4.3, "ε2": 30}, "dip_in_reflectance": {"wavelength_nm": 390, "reflectance_percent": 45}, "interband_ε2": {"0.5 eV": 57, "0.75 eV": 46, "1 eV": 43, "1.25 eV": 40, "1.5 eV": 36, "2 eV": 29, "3 eV": 14, "5 eV": 11}, "plasmonic_quality_−ε1/ε2_at_633_nm": 0.14, "colour_CIELAB": {"L*": 82, "a*": 0, "b*": 7, "C*": 7}, "sunlight_absorbed_by_an_opaque_piece_percent": 40, "daylight_through_a_10_nm_film_percent": 18, "width_of_hyperbolic_range_eV": 0.0, "absorption_of_a_small_sphere_in_water_um2_per_um3": {"400 to 700 nm": 14, "700 to 1350 nm": 3.4}, "mean_interband_ε2_from_800_to_2500_nm": 43}, "ground_state": {"method": "r²SCAN", "program": "dft", "energy_above_hull_meV_per_atom": 0, "magnetic_order": "none"}, "notes_on_the_results": {"notes": ["The free electrons' plasma energy is 3.30 eV (3.2 across c and 3.5 along c). The mean ε₁ first rises through zero at 0.58 eV, but with an ε₂ of 58 that is too damped to count as a plasmon. The lowest zero that is sharp, or has little loss, is the plasmon at 19.40 eV.", "Up to 8 eV, the mean ε₂ of the transitions between bands has a local peak of 13 at 5.4 eV. It is already over 1 at 0.3 eV, the lowest energy that is looked at, so no onset is given. A clear window, in which it stays under 1 just above the plasmon, is looked for only where the plasmon lies under 5 eV.", "At 633 nm, depending on the polarisation, it reflects 61% across c and 64% along c, a contrast of 3 points.", "The absorption of a small sphere of it in water has no strong, clear peak between 0.5 and 5 eV, but rises to 45 μm² per μm³ by 5 eV. The sphere's plasmon needs ε₁ near −3.5 and a small ε₂.", "From 3.32 eV to 3.71 eV, ε₁ is negative for one polarisation and positive for another, and that is the widest of several such stretches. But to count as hyperbolic it has to be larger in size than ε₂ in both, and no such range is 0.05 eV wide. Within that stretch it comes nearest at 3.49 eV, where ε is 3.6 + 15i across c and −4.1 + 17i along c."]}, "run_times": {"this_property": ["r²SCAN single point with independent-particle optics (12 atoms, 320 k-points, 210 bands, k·p interpolation between the k-points): 1.9 min on 4 vCPUs (AMD EPYC)."]}}